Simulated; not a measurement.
{"formula": "Mn2FeSi", "space_group": "I4/mmm", "property": "plasma frequency and Fermi velocity", "method": {"name": "r²SCAN", "program": "The DFT code and BoltzTraP2 26.3.1", "known_error": "In our tests on 28 metals, its plasma frequencies missed the measured ones by 13% in the median and were mostly too high, most of all in the magnets Fe and FeSn, at 1.7 and 2.6 times the measured."}, "notes": ["BoltzTraP2 interpolated the bands from 187 irreducible k-points. The sums over the Fermi surface are at 300 K, without spin–orbit coupling. The plasma frequency is Drude's, unscreened. All electrons are taken to have one mean free path λ, which isn't calculated. Correlations that make electrons heavier are left out.", "These are the figures of the magnetic order that is given, and can change much with that order.", "The remaining notes are on the crystal's structure and ground state.", "r²SCAN puts the magnetic metals Cr, Fe and Co too low in energy beside many of their compounds, so one that has been made can seem unstable, most of all where that element is among its competing phases.", "r²SCAN can give a metal moments that are too large, or that the real one lacks, and can choose the wrong order.", "r²SCAN's large moments on Mn made several metals' volumes over 5% too large in our tests."], "structure": {"cell": {"a": 4.1, "c": 11.547}, "sites": [["Mn", "4c", 0, 0.5, 0], ["Mn", "4e", 0, 0, 0.1279], ["Fe", "4d", 0, 0.5, 0.25], ["Si", "4e", 0, 0, 0.3523]], "relaxed_in": "r²SCAN", "starting_structure": "a calculated one from the Alexandria database"}, "values": {"plasma_frequency_eV": 3.89, "rms_fermi_velocity_1e5_m_per_s": 4.12, "resistivity_times_mean_free_path_1e-16_ohm_m2": 14.2, "lowest_plasma_frequency_eV": 2.29, "highest_plasma_frequency_eV": 4.48, "resistivity_times_mean_free_path_along_best_axis_1e-16_ohm_m2": 10.9, "resistivity_times_mean_free_path_along_worst_axis_1e-16_ohm_m2": 36.4, "spin_polarisation_of_current_percent": 8}, "ground_state": {"method": "r²SCAN", "program": "dft", "energy_above_hull_meV_per_atom": 47, "magnetic_order": "ferrimagnetic"}, "notes_on_the_results": {"notes": ["The plasma frequency is 4.48 eV in the ab plane and 2.29 along c, with a root mean square of 3.89.", "The resistivity times λ is 10.9 × 10⁻¹⁶ Ω m² in the ab plane and 36.4 along c, with a harmonic mean of 14.2.", "The mean plasma frequency is 2.85 eV for the majority spin and 2.64 eV for the minority spin, which add in squares. In these sums the two spins have 0.29 and 0.13 states per eV and atom, with root-mean-square velocities of 3.63 and 5.05 × 10⁵ m/s. With one relaxation time, the current's spin polarisation is 8%, in favour of the majority spin."]}, "run_times": {"this_property": ["r²SCAN single point with band energies, 3 runs (8 atoms, 864 k-points, spin-polarised): from 9 s (bands at 87 k-points) to 18 s (bands at 320 k-points) on 16 vCPUs (AMD EPYC), summing to 43 s.", "BoltzTraP2, band interpolation and Boltzmann transport, 2 runs (8 atoms, 12 bands): 5 s (87 irreducible k-points) and 7 s (187 irreducible k-points) on 4 vCPUs (AMD EPYC).", "Together these used 12 vCPU-minutes."]}}